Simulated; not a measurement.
{"formula": "C5H5N5O2", "space_group": "P-1", "property": "electric field gradients and quadrupole couplings", "method": {"name": "r²SCAN+rVV10", "program": "dft", "known_error": "In our tests on 74 crystals, 83 quadrupole couplings of various elements lay typically 10% from the measured ones, and within 25% four times in five, though small ones can be far off."}, "notes": ["The gradients are for atoms at rest. Vzz is the tensor's principal value of largest size. A coupling is the size of eQVzz/h, for the isotope's tabulated quadrupole moment Q (Stone, IAEA, INDC(NDS)-0833, 2021). A site's number counts its element's sites in the structure's order.", "Our tests had no ²H, and no ¹⁴N in a molecule. Where water or a CH₃, NH₃ or NH₄ group turns, a measured coupling is an average, and can be far smaller."], "caution": "Some of these results are doubtful; see the notes after them.", "values": {"sites": {"C1": {"Vzz_1e21_V_per_m2": 4.31, "asymmetry": 0.09}, "C2": {"Vzz_1e21_V_per_m2": 4.26, "asymmetry": 0.1}, "C3": {"Vzz_1e21_V_per_m2": 2.8, "asymmetry": 0.76}, "C4": {"Vzz_1e21_V_per_m2": 2.83, "asymmetry": 0.76}, "C5": {"Vzz_1e21_V_per_m2": -2.43, "asymmetry": 0.46}, "C6": {"Vzz_1e21_V_per_m2": 1.69, "asymmetry": 0.54}, "C7": {"Vzz_1e21_V_per_m2": 1.69, "asymmetry": 0.53}, "C8": {"Vzz_1e21_V_per_m2": -2.39, "asymmetry": 0.42}, "C9": {"Vzz_1e21_V_per_m2": 4.08, "asymmetry": 0.18}, "C10": {"Vzz_1e21_V_per_m2": 4.0, "asymmetry": 0.16}, "H1": {"Vzz_1e21_V_per_m2": 2.76, "asymmetry": 0.08, "isotope": "2H", "quadrupole_coupling_size_MHz": 0.191, "highest_NQR_line_MHz": 0.147}, "H2": {"Vzz_1e21_V_per_m2": 2.75, "asymmetry": 0.09, "isotope": "2H", "quadrupole_coupling_size_MHz": 0.19, "highest_NQR_line_MHz": 0.147}, "H3": {"Vzz_1e21_V_per_m2": 2.62, "asymmetry": 0.11, "isotope": "2H", "quadrupole_coupling_size_MHz": 0.181, "highest_NQR_line_MHz": 0.141}, "H4": {"Vzz_1e21_V_per_m2": 2.85, "asymmetry": 0.1, "isotope": "2H", "quadrupole_coupling_size_MHz": 0.197, "highest_NQR_line_MHz": 0.152}, "H5": {"Vzz_1e21_V_per_m2": 2.62, "asymmetry": 0.12, "isotope": "2H", "quadrupole_coupling_size_MHz": 0.181, "highest_NQR_line_MHz": 0.141}, "H6": {"Vzz_1e21_V_per_m2": 2.68, "asymmetry": 0.14, "isotope": "2H", "quadrupole_coupling_size_MHz": 0.185, "highest_NQR_line_MHz": 0.145}, "H7": {"Vzz_1e21_V_per_m2": 2.7, "asymmetry": 0.13, "isotope": "2H", "quadrupole_coupling_size_MHz": 0.187, "highest_NQR_line_MHz": 0.146}, "H8": {"Vzz_1e21_V_per_m2": 2.87, "asymmetry": 0.1, "isotope": "2H", "quadrupole_coupling_size_MHz": 0.198, "highest_NQR_line_MHz": 0.153}, "H9": {"Vzz_1e21_V_per_m2": 2.8, "asymmetry": 0.08, "isotope": "2H", "quadrupole_coupling_size_MHz": 0.194, "highest_NQR_line_MHz": 0.149}, "H10": {"Vzz_1e21_V_per_m2": 2.76, "asymmetry": 0.08, "isotope": "2H", "quadrupole_coupling_size_MHz": 0.191, "highest_NQR_line_MHz": 0.147}, "O1": {"Vzz_1e21_V_per_m2": 20.5, "asymmetry": 0.99, "isotope": "17O", "quadrupole_coupling_size_MHz": 12.7, "highest_NQR_line_MHz": 3.37}, "O2": {"Vzz_1e21_V_per_m2": -20.5, "asymmetry": 0.99, "isotope": "17O", "quadrupole_coupling_size_MHz": 12.7, "highest_NQR_line_MHz": 3.36}, "O3": {"Vzz_1e21_V_per_m2": -20.5, "asymmetry": 1.0, "isotope": "17O", "quadrupole_coupling_size_MHz": 12.7, "highest_NQR_line_MHz": 3.35}, "O4": {"Vzz_1e21_V_per_m2": -20.6, "asymmetry": 0.98, "isotope": "17O", "quadrupole_coupling_size_MHz": 12.7, "highest_NQR_line_MHz": 3.38}, "N1": {"Vzz_1e21_V_per_m2": 1.69, "asymmetry": 0.35, "Vzz_axis": "at 27° to its shortest bond (to O)", "isotope": "14N", "quadrupole_coupling_size_MHz": 0.833, "highest_NQR_line_MHz": 0.697}, "N2": {"Vzz_1e21_V_per_m2": 1.63, "asymmetry": 0.4, "Vzz_axis": "at 27° to its shortest bond (to O)", "isotope": "14N", "quadrupole_coupling_size_MHz": 0.808, "highest_NQR_line_MHz": 0.687}, "N3": {"Vzz_1e21_V_per_m2": -5.67, "asymmetry": 0.32, "Vzz_axis": "at 88° to its shortest bond (to C)", "isotope": "14N", "quadrupole_coupling_size_MHz": 2.8, "highest_NQR_line_MHz": 2.33}, "N4": {"Vzz_1e21_V_per_m2": -5.64, "asymmetry": 0.32, "Vzz_axis": "at 89° to its shortest bond (to C)", "isotope": "14N", "quadrupole_coupling_size_MHz": 2.79, "highest_NQR_line_MHz": 2.31}, "N5": {"Vzz_1e21_V_per_m2": -7.24, "asymmetry": 0.33, "Vzz_axis": "at 50° to its shortest bond (to C)", "isotope": "14N", "quadrupole_coupling_size_MHz": 3.58, "highest_NQR_line_MHz": 2.98}, "N6": {"Vzz_1e21_V_per_m2": -7.25, "asymmetry": 0.33, "Vzz_axis": "at 50° to its shortest bond (to C)", "isotope": "14N", "quadrupole_coupling_size_MHz": 3.59, "highest_NQR_line_MHz": 2.99}, "N7": {"Vzz_1e21_V_per_m2": 2.07, "asymmetry": 0.64, "Vzz_axis": "at 88° to its shortest bond (to N)", "isotope": "14N", "quadrupole_coupling_size_MHz": 1.02, "highest_NQR_line_MHz": 0.931}, "N8": {"Vzz_1e21_V_per_m2": 2.17, "asymmetry": 0.56, "Vzz_axis": "at 88° to its shortest bond (to N)", "isotope": "14N", "quadrupole_coupling_size_MHz": 1.07, "highest_NQR_line_MHz": 0.954}, "N9": {"Vzz_1e21_V_per_m2": 9.27, "asymmetry": 0.13, "Vzz_axis": "at 89° to its shortest bond (to N)", "isotope": "14N", "quadrupole_coupling_size_MHz": 4.58, "highest_NQR_line_MHz": 3.58}, "N10": {"Vzz_1e21_V_per_m2": 9.28, "asymmetry": 0.07, "Vzz_axis": "at 89° to its shortest bond (to N)", "isotope": "14N", "quadrupole_coupling_size_MHz": 4.59, "highest_NQR_line_MHz": 3.53}}}, "structure": {"cell": {"a": 6.8, "b": 9.769, "c": 11.284, "alpha": 89.65, "beta": 71.18, "gamma": 69.4}, "sites": [["C", "2i", 0.201, 0.3376, 0.0712], ["C", "2i", 0.2334, 0.8336, 0.3461], ["C", "2i", 0.2257, 0.1235, 0.9285], ["C", "2i", 0.238, 0.6205, 0.482], ["C", "2i", 0.2358, 0.0829, 0.116], ["C", "2i", 0.2567, 0.9756, 0.9449], ["C", "2i", 0.2632, 0.474, 0.4539], ["C", "2i", 0.2668, 0.58, 0.2871], ["C", "2i", 0.2695, 0.3614, 0.534], ["C", "2i", 0.2789, 0.8612, 0.859], ["H", "2i", 0.0427, 0.4193, 0.0725], ["H", "2i", 0.0739, 0.9158, 0.4037], ["H", "2i", 0.2143, 0.3434, 0.1645], ["H", "2i", 0.2307, 0.1046, 0.211], ["H", "2i", 0.2521, 0.8391, 0.2468], ["H", "2i", 0.2452, 0.3732, 0.6338], ["H", "2i", 0.2667, 0.8717, 0.7657], ["H", "2i", 0.2741, 0.6013, 0.192], ["H", "2i", 0.3372, 0.3584, 0.0012], ["H", "2i", 0.3677, 0.8539, 0.3659], ["O", "2i", 0.185, 0.8249, 0.6018], ["O", "2i", 0.1873, 0.3271, 0.8264], ["O", "2i", 0.2109, 0.6195, 0.6859], ["O", "2i", 0.2177, 0.1226, 0.7308], ["N", "2i", 0.2098, 0.692, 0.5947], ["N", "2i", 0.2092, 0.1947, 0.8241], ["N", "2i", 0.2135, 0.1896, 0.0405], ["N", "2i", 0.242, 0.6858, 0.3721], ["N", "2i", 0.2624, 0.9538, 0.0634], ["N", "2i", 0.2802, 0.4524, 0.3313], ["N", "2i", 0.2917, 0.2338, 0.4847], ["N", "2i", 0.2956, 0.7344, 0.9011], ["N", "2i", 0.3098, 0.6259, 0.9396], ["N", "2i", 0.3113, 0.1247, 0.4401]], "relaxed_in": "r²SCAN+rVV10", "starting_structure": "a measured one from the Crystallography Open Database"}, "ground_state": {"method": "r²SCAN+rVV10", "program": "dft", "energy_above_hull_meV_per_atom": 483, "magnetic_order": "none"}, "notes_on_the_results": {"notes": ["By Löwdin's projections, N10's p orbital along the axis of Vzz holds 0.88 electrons, and the two across it 1.27 each on average; N6's p orbital along the axis of Vzz holds 1.58 electrons, and the two across it 1.18 each on average; N9's p orbital along the axis of Vzz holds 0.89 electrons, and the two across it 1.28 each on average. These counts move charge from anions to cations, so they compare only between sites with like neighbours, and to about 0.03 electron. In our tests such counts followed large changes of a gradient, but not always those of about 10%.", "Where the asymmetry is near 1, Vzz's sign and axis say little.", "The remaining notes are on the crystal's structure and ground state.", "Its volume ends 7% smaller than in the measured structure from which it began. The calculation leaves out thermal and zero-point expansion.", "In our tests on crystals of molecules, so narrow a gap in r²SCAN+rVV10 was typically 25 to 40% narrower than HSE06's, which may itself be too narrow."]}, "run_times": {"this_property": ["r²SCAN+rVV10 single point with electric field gradients (68 atoms, 72 k-points): 55 s on 16 vCPUs (Intel Xeon).", "r²SCAN+rVV10 single point (68 atoms, 72 k-points): 74 s on 16 vCPUs (Intel Xeon).", "Together these used 34 vCPU-minutes."]}}